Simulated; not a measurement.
{"material": "amorphous SiO₂/largely crystalline HfO₂ with an oxide layer of 75% Ba and 25% Eu", "family": "dipole layers between amorphous silica and largely crystalline hafnia", "design": {"dopant": "Eu", "codopant": "Ba", "share": 75}, "added_cations_1e14_per_cm2": {"Ba": 5.44, "Eu": 1.81}, "method": "Learned potentials made this structure. NEP89 quenched the two films, and PET-MAD relaxed them, and then, with every mass set to 25 u, melted the middle of the stack at 5000 K, held it at 3200 K for 4.5 ps, cooled it to 1400 K in 9 ps and then to 100 K, and relaxed it. r²SCAN in VASP at 420 eV (PAW, Γ point, dipole correction) then relaxed it for up to 12 steps, towards 0.12 eV/Å. Atoms tagged 0 stayed where the potentials put them, and those tagged 2 moved as one body. A threshold shift is the vacuum step of a blank, which is the same stack with a layer of HfO₂, less this stack's. The learned potential is poor for open 4f shells, so it melted Y in place of Eu, and only the DFT relaxation tells the two apart. There Eu is trivalent, with its 4f electrons held in the core, so their levels are left out of the gap. Our DFT code has no PAW file of Eu, Gd or Yb with 4f in the core, so VASP calculated these cells. The undoped ones are our DFT code's.", "check_against_measurements": "This method missed its check: for six elements, differences between mean shifts were 0.32 V off, where 0.25 was allowed and predicting no change gives 0.44. That supports a large change's direction, and not its size. The other quantities are unchecked. No measured shift was compared for Ba. No measured shift was compared for Eu.", "limits": "There is no silicon channel, gate metal or fixed charge, and the layer was put at the interface by hand. The potentials have no explicit long-range electrostatics. PET-MAD's energies favour large dipoles more than r²SCAN's do, so it probably exaggerates differences between layers. The slab's free faces can set its gap. The melt's height is fixed by an assumed volume for each oxide, which the added thickness mostly repeats.", "note": "This is one small glass. Its step scatters from glass to glass by 0.6 to 1.2 V, depending on the layer, so only the mean of many is a prediction. A state's shares are of its weight inside VASP's PAW spheres, and another division would give other shares.", "zero_of_the_shifts": "The blank only adds HfO₂ to HfO₂, which should shift nothing, yet its vacuum step lies 0.26 ± 0.05 V from that of the stack with no layer, for an unknown cause. So the zero of these shifts is unsure by about that much, and those from the blank were mostly more negative than the measured ones.", "threshold_shift_of_all_cells_V": {"mean": -1.198, "standard_error": 0.086, "cells": 127, "mean_from_the_stack_with_no_layer": -0.934}, "r2SCAN": {"vacuum_step_hafnia_less_silica_eV": -1.235, "slab_gap_eV": 3.294, "highest_filled_state_shares": {"O": 0.98, "Si": 0.01, "Hf": 0.0, "Ba": 0.01, "Eu": 0.0}, "lowest_empty_state_shares": {"O": 0.13, "Si": 0.0, "Hf": 0.85, "Ba": 0.01, "Eu": 0.01}, "threshold_shift_V": -0.353, "largest_force_left_eV_per_angstrom": 0.188, "dopants": {"Ba": {"effective_coordination_number": 5.34, "oxygen_bond_angstrom": 2.697, "share_of_its_oxygens_on_Si": 0.57, "share_of_its_oxygens_on_Hf": 0.54}, "Eu": {"effective_coordination_number": 4.95, "oxygen_bond_angstrom": 2.312, "share_of_its_oxygens_on_Si": 0.3, "share_of_its_oxygens_on_Hf": 0.9}}, "Si_O_Si_bridges": 40, "oxygens_on_one_Si": 16, "O_O_bonds": 0}, "structure_from_the_learned_potentials": {"cell_angstrom": [10.5, 10.5, 30.0], "elements": "O Si O O Si O O O O O O O Si Si O O Si Si O O Si O O O O O O Si Si O Si Si O Si Si Si O Si O O O Si Si O O O O O Si Si O O Si Si O O O O O O Si O O O O Si O O O O Si O O O O Hf O O Hf O O O O O O O Hf O O O O O O Hf O O O O Hf O O O Hf Hf O O Hf Hf O O O O O O O O Hf O Hf O Hf Hf O Hf O Hf O Hf O Hf Hf O Hf O O Hf O Hf Hf O O Hf O Hf O O O O O Ba Ba O O O Ba Ba O Eu Ba Eu Ba", "tags": "11101010001001110000010010011111101100010101111100010010000101001011001012222211221111222121212211221211112221111112122212222121211121212221121111111111111111111", "positions_angstrom": [[0.052, 8.517, 12.594], [0.618, 1.113, 15.329], [8.077, 1.344, 9.834], [10.174, 3.996, 5.459], [5.81, 2.047, 12.005], [6.128, 1.006, 5.937], [5.314, 3.448, 12.528], [4.032, 7.667, 8.56], [0.287, 7.834, 7.775], [8.171, 8.088, 8.125], [3.854, 5.696, 18.719], [9.475, 1.37, 5.85], [5.433, 10.312, 6.831], [3.442, 6.944, 9.962], [9.814, 8.516, 10.119], [5.102, 0.862, 12.897], [9.619, 8.668, 8.525], [2.504, 10.096, 7.093], [2.319, 4.42, 5.838], [2.261, 8.677, 6.291], [0.765, 8.012, 6.231], [7.122, 7.092, 10.285], [1.303, 0.606, 6.72], [10.314, 9.224, 5.62], [4.065, 7.069, 16.022], [5.412, 8.695, 6.514], [7.575, 3.194, 5.761], [9.655, 2.572, 17.603], [4.607, 9.914, 12.352], [4.686, 6.973, 11.05], [6.13, 7.569, 11.482], [10.238, 9.481, 11.38], [10.348, 4.228, 9.982], [4.936, 7.294, 7.256], [0.348, 3.031, 12.945], [8.646, 1.46, 11.371], [6.409, 2.52, 8.063], [6.594, 1.3, 9.125], [6.242, 6.45, 7.703], [2.321, 8.04, 10.499], [8.523, 5.543, 8.683], [7.099, 7.148, 14.491], [10.264, 0.127, 6.504], [5.614, 1.661, 10.413], [9.926, 2.366, 11.731], [3.879, 9.054, 13.485], [6.424, 6.915, 12.949], [5.928, 9.164, 11.691], [9.132, 2.937, 6.168], [0.816, 5.0, 6.091], [6.099, 10.469, 8.314], [1.023, 10.327, 10.818], [6.217, 2.586, 6.438], [9.75, 4.507, 8.557], [0.475, 2.222, 18.507], [9.269, 3.171, 7.772], [0.504, 5.069, 7.689], [4.152, 6.164, 6.38], [0.719, 6.55, 5.527], [3.609, 10.266, 11.093], [3.755, 4.588, 6.61], [2.012, 1.486, 16.117], [2.544, 9.824, 8.685], [3.454, 4.271, 8.174], [0.258, 10.037, 15.235], [7.463, 6.754, 8.696], [9.027, 10.444, 11.781], [2.715, 5.604, 10.404], [3.888, 0.28, 6.69], [4.923, 3.544, 6.112], [2.39, 9.634, 10.268], [9.679, 10.195, 7.967], [0.736, 1.715, 13.848], [2.755, 2.378, 22.521], [0.029, 2.37, 22.716], [4.159, 7.62, 23.011], [2.787, 0.621, 24.472], [8.039, 0.622, 24.472], [4.299, 1.926, 16.194], [4.05, 7.32, 20.8], [0.023, 5.866, 22.72], [8.033, 4.121, 24.486], [9.661, 0.899, 20.902], [8.697, 7.084, 14.202], [9.866, 1.813, 16.134], [4.113, 4.333, 20.882], [9.406, 4.117, 23.011], [2.783, 4.118, 24.481], [0.348, 0.615, 24.53], [6.203, 1.64, 16.072], [2.746, 5.864, 22.524], [4.239, 3.994, 16.005], [7.996, 5.864, 22.526], [5.463, 5.922, 20.146], [8.006, 2.38, 22.525], [0.03, 9.365, 22.712], [6.39, 5.619, 18.385], [4.074, 1.911, 18.141], [1.497, 2.369, 24.103], [8.036, 7.618, 24.476], [0.618, 9.8, 19.261], [5.594, 7.624, 24.541], [0.502, 8.198, 17.987], [10.371, 8.173, 14.626], [6.501, 5.864, 15.36], [9.276, 3.565, 20.671], [4.159, 4.121, 23.01], [6.748, 2.372, 24.108], [5.276, 9.369, 22.719], [7.372, 10.493, 20.095], [9.545, 7.736, 20.943], [4.698, 0.567, 20.886], [6.624, 7.495, 20.444], [6.216, 3.05, 19.989], [9.01, 8.611, 18.358], [0.344, 7.618, 24.536], [4.318, 2.36, 20.124], [5.599, 0.621, 24.533], [9.411, 7.616, 23.008], [5.592, 4.121, 24.54], [5.767, 9.317, 20.33], [4.165, 0.623, 23.007], [2.784, 7.617, 24.478], [6.743, 5.87, 24.111], [5.28, 2.373, 22.718], [7.889, 2.085, 20.308], [5.272, 5.872, 22.725], [9.251, 9.461, 20.141], [2.754, 9.368, 22.523], [2.485, 5.882, 20.3], [5.026, 5.613, 16.911], [6.717, 8.534, 15.215], [1.496, 9.365, 24.103], [1.151, 6.713, 19.085], [8.006, 9.368, 22.524], [0.672, 2.499, 20.578], [0.342, 4.116, 24.537], [9.416, 0.617, 23.006], [6.746, 9.369, 24.105], [10.376, 7.178, 16.39], [1.71, 7.445, 14.49], [1.492, 5.865, 24.107], [5.33, 9.329, 18.476], [3.186, 8.66, 15.38], [4.239, 10.35, 16.004], [10.009, 4.089, 13.833], [1.36, 4.306, 20.53], [1.674, 3.782, 12.431], [9.531, 4.127, 17.242], [1.049, 4.963, 15.945], [7.707, 3.519, 14.837], [8.376, 1.954, 18.355], [2.376, 1.608, 20.095], [7.435, 1.976, 12.331], [2.267, 3.093, 9.783], [8.89, 5.838, 19.373], [2.063, 9.064, 17.059], [6.332, 9.987, 16.728], [3.875, 5.311, 13.02], [2.114, 0.54, 18.233], [0.31, 6.053, 11.522]]}, "structure_after_r2SCAN": {"cell_angstrom": [10.5, 10.5, 30.0], "elements": "O Si O O Si O O O O O O O Si Si O O Si Si O O Si O O O O O O Si Si O Si Si O Si Si Si O Si O O O Si Si O O O O O Si Si O O Si Si O O O O O O Si O O O O Si O O O O Si O O O O Hf O O Hf O O O O O O O Hf O O O O O O Hf O O O O Hf O O O Hf Hf O O Hf Hf O O O O O O O O Hf O Hf O Hf Hf O Hf O Hf O Hf O Hf Hf O Hf O O Hf O Hf Hf O O Hf O Hf O O O O O Ba Ba O O O Ba Ba O Eu Ba Eu Ba", "tags": "11101010001001110000010010011111101100010101111100010010000101001011001012222211221111222121212211221211112221111112122212222121211121212221121111111111111111111", "positions_angstrom": [[0.089, 8.391, 12.554], [0.866, 0.663, 14.978], [8.083, 1.266, 9.796], [10.174, 3.996, 5.459], [5.839, 1.954, 12.023], [6.128, 1.006, 5.937], [5.44, 3.352, 12.613], [4.032, 7.667, 8.56], [0.287, 7.834, 7.775], [8.171, 8.088, 8.125], [3.921, 5.189, 18.328], [9.475, 1.37, 5.85], [5.433, 10.312, 6.831], [3.44, 6.894, 9.947], [9.833, 8.444, 10.1], [5.067, 0.77, 12.889], [9.619, 8.668, 8.525], [2.504, 10.096, 7.093], [2.319, 4.42, 5.838], [2.261, 8.677, 6.291], [0.765, 8.012, 6.231], [7.138, 7.057, 10.272], [1.303, 0.606, 6.72], [10.314, 9.224, 5.62], [4.195, 6.61, 15.546], [5.412, 8.695, 6.514], [7.575, 3.194, 5.761], [9.71, 1.817, 17.208], [4.614, 9.825, 12.271], [4.7, 6.904, 11.011], [6.136, 7.509, 11.455], [10.264, 9.377, 11.369], [10.348, 4.186, 9.97], [4.936, 7.294, 7.256], [0.495, 2.694, 12.806], [8.656, 1.317, 11.324], [6.409, 2.52, 8.063], [6.594, 1.3, 9.125], [6.242, 6.45, 7.703], [2.338, 7.999, 10.494], [8.523, 5.543, 8.683], [7.263, 6.895, 14.376], [10.264, 0.127, 6.504], [5.628, 1.647, 10.419], [9.94, 2.234, 11.612], [3.889, 8.864, 13.317], [6.457, 6.836, 12.897], [5.952, 9.114, 11.624], [9.132, 2.937, 6.168], [0.816, 5.0, 6.091], [6.099, 10.469, 8.314], [1.027, 10.258, 10.816], [6.217, 2.586, 6.438], [9.75, 4.507, 8.557], [0.506, 1.47, 18.137], [9.269, 3.171, 7.772], [0.504, 5.069, 7.689], [4.152, 6.164, 6.38], [0.719, 6.55, 5.527], [3.632, 10.242, 11.034], [3.755, 4.588, 6.61], [2.15, 1.266, 15.792], [2.544, 9.824, 8.685], [3.454, 4.271, 8.174], [0.904, 9.527, 15.031], [7.463, 6.754, 8.696], [9.029, 10.312, 11.761], [2.707, 5.548, 10.381], [3.888, 0.28, 6.69], [4.923, 3.544, 6.112], [2.395, 9.589, 10.256], [9.679, 10.195, 7.967], [0.875, 1.228, 13.478], [2.785, 1.709, 22.081], [0.059, 1.7, 22.276], [4.189, 6.95, 22.571], [2.817, -0.048, 24.032], [8.069, -0.048, 24.032], [4.4, 1.515, 15.822], [4.089, 6.693, 20.432], [0.053, 5.197, 22.28], [8.063, 3.451, 24.046], [9.663, 0.228, 20.495], [8.84, 6.757, 13.97], [9.972, 1.096, 15.739], [4.18, 3.704, 20.451], [9.436, 3.447, 22.571], [2.813, 3.449, 24.041], [0.378, -0.054, 24.09], [6.282, 1.212, 15.735], [2.776, 5.195, 22.084], [4.341, 3.592, 15.688], [8.026, 5.195, 22.086], [5.513, 5.319, 19.769], [8.036, 1.711, 22.085], [0.06, 8.695, 22.272], [6.452, 4.965, 18.046], [4.215, 1.458, 17.787], [1.527, 1.7, 23.663], [8.066, 6.948, 24.036], [0.683, 9.158, 18.964], [5.624, 6.955, 24.101], [0.603, 7.533, 17.789], [10.552, 7.734, 14.479], [6.688, 5.572, 15.191], [9.338, 2.864, 20.214], [4.189, 3.451, 22.57], [6.778, 1.703, 23.668], [5.305, 8.7, 22.279], [7.363, 9.813, 19.578], [9.606, 7.057, 20.507], [4.749, -0.07, 20.503], [6.666, 6.885, 20.02], [6.3, 2.36, 19.617], [9.075, 8.033, 17.97], [0.374, 6.948, 24.096], [4.38, 1.739, 19.753], [5.629, -0.049, 24.093], [9.441, 6.946, 22.568], [5.622, 3.451, 24.1], [5.742, 8.674, 19.974], [4.195, -0.047, 22.567], [2.814, 6.948, 24.038], [6.773, 5.2, 23.671], [5.31, 1.704, 22.278], [7.955, 1.407, 19.878], [5.302, 5.203, 22.285], [9.275, 8.805, 19.754], [2.783, 8.698, 22.083], [2.557, 5.188, 19.916], [5.119, 5.189, 16.558], [6.988, 8.254, 15.198], [1.526, 8.696, 23.663], [1.168, 5.923, 18.727], [8.035, 8.698, 22.084], [0.763, 1.779, 20.144], [0.372, 3.447, 24.097], [9.446, -0.053, 22.566], [6.776, 8.7, 23.665], [10.507, 6.608, 16.135], [1.809, 6.934, 14.159], [1.522, 5.195, 23.667], [5.164, 8.763, 18.172], [3.235, 8.24, 15.135], [4.148, 9.951, 15.885], [10.255, 3.653, 13.871], [1.481, 3.569, 20.062], [1.793, 3.47, 12.264], [9.561, 3.394, 16.935], [1.259, 4.371, 15.925], [7.835, 3.212, 14.689], [8.4, 1.144, 17.892], [2.477, 0.927, 19.684], [7.456, 1.785, 12.313], [2.206, 3.002, 9.673], [8.927, 5.155, 18.962], [2.242, 8.22, 16.921], [6.585, 9.705, 16.756], [3.885, 5.181, 12.937], [2.386, -0.168, 17.783], [0.384, 5.897, 11.571]]}, "run_times": ["melt and quench of 2 cells with the learned potential PET-MAD, 64 runs (161 atoms): 1,944 to 5,264 s each on 4 vCPUs (AMD EPYC, Intel Xeon).", "r²SCAN relaxation in VASP, 128 runs (161 atoms): 1,142 to 6,429 s each on 16 vCPUs (AMD EPYC, Intel Xeon).", "HSE06 single point in VASP, 4 runs (161 atoms): 1,401 to 2,580 s each on 16 vCPUs (AMD EPYC)."]}